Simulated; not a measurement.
{"formula": "Cd(OH)Br", "space_group": "P6_3mc", "property": "band gap", "method": {"name": "HSE06, without phonons or spin–orbit coupling, but for the values that name the coupling", "program": "dft", "known_error": "In our tests on 31 oxides and halides of Zn, Cd, Ga, In, Ge, Sn or Sb, HSE06's gap was nearly always narrower than the measured one, by 0.55 eV on average."}, "notes": ["The change that spin–orbit coupling makes to the gap is from HSE06 made self-consistent with it."], "structure": {"cell": {"a": 3.753, "c": 10.493}, "sites": [["Cd", "2b", "1/3", "2/3", 0], ["O", "2a", 0, 0, 0.0702], ["H", "2a", 0, 0, 0.1627], ["Br", "2b", "1/3", "2/3", 0.324]], "relaxed_in": "r²SCAN+rVV10", "starting_structure": "a calculated one, made by putting other elements into a structure from the Materials Project or the Crystallography Open Database and relaxing it with the learned potential PET-OMat"}, "values": {"band_gap_eV": 2.9, "gap_type": "direct", "valence_top_at": "Γ", "conduction_bottom_at": "Γ", "least_direct_gap_eV": 2.9, "band_gap_with_spin_orbit_eV": 2.72, "least_direct_gap_with_spin_orbit_eV": 2.72}, "ground_state": {"method": "r²SCAN+rVV10", "program": "dft", "energy_above_hull_meV_per_atom": 17, "band_gap_eV": 2.15, "magnetic_order": "none"}, "notes_on_the_results": {"notes": ["The remaining notes are on the crystal's structure and ground state.", "The crystal lies 17 meV per atom above another structure of this formula, one from our own calculations in space group P2_1/c."]}, "run_times": {"this_property": ["HSE06 single point with band energies (8 atoms, 108 k-points, bands at 4 k-points): 43 s on 16 vCPUs (Intel Xeon).", "r²SCAN+SOC single point with band energies (8 atoms, 54 k-points, with a search for the band edges over many further k-points): 7 s on 16 vCPUs (Intel Xeon).", "HSE06+SOC single point (8 atoms, 108 k-points): 58 s on 16 vCPUs (Intel Xeon).", "r²SCAN single point, 2 runs (8 atoms): 7 s (108 k-points) and 13 s (400 k-points) on 4 vCPUs (Intel Xeon).", "r²SCAN single point with band energies, 2 runs (8 atoms, 108 k-points): 8 s (bands at 3 k-points) and 11 s (bands at 63 k-points) on 4 vCPUs (Intel Xeon).", "Together these used 31 vCPU-minutes."]}}